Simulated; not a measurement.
{"formula": "BaSi2", "space_group": "Pnma", "property": "Seebeck coefficient against doping and temperature", "of": {"carriers": "holes"}, "method": {"name": "Boltzmann equation at a constant relaxation time, on r²SCAN's bands with spin–orbit coupling", "program": "The DFT code and BoltzTraP2 26.3.1", "known_error": "In our only tests with gaps over 1 eV in r²SCAN, on three oxides and TiCoSb, whose gaps reach 2.2 eV, it fell short of all 14 measured coefficients, typically by a third. Our checks add no k-points between the lines that a note describes, so a value can occasionally be off by several times what they show, above all where many bands cross near an edge, as in a supercell."}, "notes": ["Each mass is that of one parabolic band with as many holes and the same conductivity or Seebeck coefficient. Those are of the holes alone, and count the undoped crystal's own among them.", "The values without an axis are for grains of all orientations side by side.", "While one sign of carrier conducts, the coefficient depends on how the relaxation time changes with energy, and not on its length. The second set of values has scattering in proportion to the density of states, which in doped crystals missed measurements by more, nearly always falling short, and sometimes had the wrong sign.", "Doping only moves the Fermi level in the static crystal's bands, which is crude at 10²¹ per cm³. Phonon drag and polarons are left out, and whether the crystal can be so doped or so heated isn't calculated."], "caution": "Some of these results are doubtful; see the notes after them.", "structure": {"cell": {"a": 9.019, "b": 6.762, "c": 11.605}, "sites": [["Ba", "4c", 0.0142, 0.25, 0.1923], ["Ba", "4c", 0.3418, 0.25, 0.9047], ["Si", "4c", 0.1981, 0.25, 0.4667], ["Si", "4c", 0.4142, 0.25, 0.5897], ["Si", "8d", 0.1948, 0.0733, 0.6445]], "relaxed_in": "r²SCAN", "starting_structure": "a calculated one from the Materials Project"}, "values": {"net_doping_per_cm3": [1e+18, 1e+19, 1e+20, 1e+21], "seebeck_coefficient_microvolt_per_K": {"300 K": [492, 297, 130, 55], "600 K": [614, 417, 231, 87], "900 K": [423, 479, 289, 116]}, "seebeck_coefficient_with_scattering_by_density_of_states_microvolt_per_K": {"300 K": [428, 234, 60, -16], "600 K": [527, 330, 140, 3], "900 K": [452, 394, 202, 37]}, "seebeck_coefficient_by_axis_microvolt_per_K": {"a": {"300 K": [496, 302, 140, 72], "600 K": [633, 436, 252, 105], "900 K": [593, 499, 306, 126]}, "b": {"300 K": [485, 290, 116, 32], "600 K": [589, 392, 203, 53], "900 K": [154, 448, 264, 99]}, "c": {"300 K": [487, 292, 122, 6], "600 K": [588, 391, 201, 38], "900 K": [null, 444, 256, 82]}}, "conductivity_over_relaxation_time_1e18_per_ohm_m_s": {"300 K": [0.042, 0.41, 3.5, 16], "600 K": [0.026, 0.26, 2.3, 14], "900 K": [0.024, 0.17, 1.6, 11]}, "conductivity_over_relaxation_time_by_axis_1e18_per_ohm_m_s": {"a": {"300 K": [0.065, 0.64, 5.5, 33], "600 K": [0.044, 0.44, 4.1, 29], "900 K": [0.04, 0.32, 3.1, 24]}, "b": {"300 K": [0.029, 0.29, 2.4, 8.0], "600 K": [0.016, 0.16, 1.4, 6.1], "900 K": [0.016, 0.094, 0.86, 5.0]}, "c": {"300 K": [0.03, 0.3, 2.5, 8.0], "600 K": [0.017, 0.17, 1.5, 6.1], "900 K": [0.015, 0.097, 0.88, 4.8]}}, "undoped_seebeck_coefficient_microvolt_per_K": {"600 K": null, "900 K": null}, "undoped_seebeck_coefficient_with_scattering_by_density_of_states_microvolt_per_K": {"600 K": null, "900 K": null}, "undoped_seebeck_coefficient_by_axis_microvolt_per_K": {"a": {"600 K": 460, "900 K": 298}, "b": {"600 K": -450, "900 K": -450}, "c": {"600 K": null, "900 K": null}}, "undoped_conductivity_over_relaxation_time_1e18_per_ohm_m_s": {"600 K": 0.00034, "900 K": 0.017}, "undoped_conductivity_over_relaxation_time_by_axis_1e18_per_ohm_m_s": {"a": {"600 K": 0.00039, "900 K": 0.02}, "b": {"600 K": 0.00032, "900 K": 0.018}, "c": {"600 K": null, "900 K": null}}, "undoped_carriers_of_each_sign_per_cm3": {"600 K": 6300000000000000.0, "900 K": 4.5e+17}, "fermi_level_below_the_valence_band_top_eV": {"300 K": [-0.08, -0.02, 0.06, 0.19], "600 K": [-0.24, -0.12, 0.0, 0.17], "900 K": [-0.43, -0.26, -0.08, 0.14]}, "conductivity_mass_in_electron_masses": {"300 K": [0.68, 0.69, 0.81, 1.7], "600 K": [1.1, 1.1, 1.2, 2.1], "900 K": [1.6, 1.7, 1.8, 2.5]}, "seebeck_mass_in_electron_masses": {"300 K": [0.98, 0.99, 1.1, 1.9], "600 K": [1.3, 1.3, 1.3, 1.5], "900 K": [1.4, 1.4, 1.4, 1.4]}, "highest_power_factor_over_relaxation_time_1e10_W_per_m_K2_s": {"300 K": 5.9, "600 K": 14, "900 K": 18}, "doping_at_that_power_factor_per_cm3": {"300 K": 5e+20, "600 K": 3e+20, "900 K": 4e+20}, "seebeck_coefficient_at_that_power_factor_microvolt_per_K": {"300 K": 73, "600 K": 156, "900 K": 179}, "with_a_coefficient_of_at_least_100_microvolt_per_K": {"highest_power_factor_over_relaxation_time_1e10_W_per_m_K2_s": {"300 K": 5.9}, "doping_at_that_power_factor_per_cm3": {"300 K": 9e+19}, "seebeck_coefficient_at_that_power_factor_microvolt_per_K": {"300 K": 137}}, "gap_of_these_bands_eV": 1.03}, "ground_state": {"method": "r²SCAN", "program": "dft", "energy_above_hull_meV_per_atom": 0, "magnetic_order": "none"}, "notes_on_the_results": {"notes": ["The undoped crystal's own electrons and holes change the coefficient by 10 μV/K or more up to 10¹⁸ per cm³ at 900 K, and the second set's often at heavier doping and lower temperature too. Those values hang on the gap, and on giving electrons and holes the same relaxation time. r²SCAN usually makes a gap too narrow. HSE06 gives these bands a gap of 1.28 eV.", "The bands have a gap of 1.03 eV, against a gap of 1.03 eV without spin–orbit coupling.", "Within 0.3 eV of their top, the valence bands have maxima at a point near k = (0, 0.32, 0) (2 valleys) and at a point near k = (0, 0.15, 0) (2 valleys, 0.15 eV lower). Here k is in the reciprocal axes of the conventional cell. Valleys with a barrier of under 15 meV between them count as one. Where two bands cross, the interpolation can make the crossing look like a valley.", "The sums count the calculated bands' states within 1.2 eV of the band edges, with BoltzTraP2's limit on the Fermi function's argument (fd._FD_XMAX) set to 60. For the second set, our script finds the mean squared velocity at each energy in bins of 0.005 meV, on up to eight randomly shifted k-meshes.", "BoltzTraP2 interpolated the bands from 411 k-points that symmetry leaves distinct, and misses further points near the edges by about 4 meV. The crystal's lattice planes lie up to 11.6 Å apart, so each k-point near a band edge was put on a line of 12 across the zone, at right angles to those planes. As a check, the sums were repeated with lines of half as many, and with a Fourier series that is smoother from one line to the next, each time with other random shifts. That changes the given tables of Seebeck coefficients and conductivities by 3% or less, with a coefficient's size taken as at least 86 μV/K and at most 500. Any that it changes by over 5%, or doesn't give, is null, as is an axis's coefficient wherever its conductivity is. So is any mass or power factor that rests on one, or itself changes by over 10%, or whose best doping isn't settled.", "The undoped values hang on the gap, and the coefficient above all on the assumption that electrons and holes have the same relaxation time. At 600 K they hold only for a perfect crystal, since a real one's defects can outnumber so few carriers. At 300 K so few carriers cross the gap that they aren't given.", "The highest power factor is sought among the dopings of 10¹⁷ to 10²¹ per cm³ that give the coefficient the carriers' own sign, and leave the Fermi level within 0.5 eV of the gap. At 300 K its coefficient is under 100 μV/K in size, so the carriers' own conduction of heat would leave a poor thermoelectric.", "The remaining notes are on the crystal's structure and ground state.", "At its size, the gap in r²SCAN is typically 20 to 40% too narrow, by our tests, and can be under half the real one."]}, "run_times": {"this_property": ["r²SCAN+SOC single point with band energies, 4 runs (24 atoms, 18 k-points): from 42 s (bands at 18 k-points) to 77 s (bands at 92 k-points) on 16 vCPUs, summing to 3.9 min.", "r²SCAN+SOC single point with band energies (24 atoms, 18 k-points, bands at 244 k-points): 3.8 min on 16 vCPUs (Intel Xeon).", "BoltzTraP2, band interpolation and Boltzmann transport, 3 runs (24 atoms, 22 bands): from 14 s to 24 s (both of those: 411 irreducible k-points) on 4 vCPUs (AMD EPYC), summing to 61 s.", "BoltzTraP2, band interpolation and search for valleys (24 atoms, 22 bands, 173 irreducible k-points): 6 s on 4 vCPUs (AMD EPYC).", "Together these used 2.1 vCPU-hours."]}}